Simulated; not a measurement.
{"formula": "LiSbS2", "space_group": "R-3", "property": "elastic stiffness", "method": {"name": "r²SCAN, from the stresses under strains of about 1% with the atoms relaxed, at 0 K", "program": "dft", "known_error": "In our tests of r²SCAN on semiconductors and insulators without moments, the bulk modulus was typically 6% from the measured one (167 crystals), and the shear modulus 4%, mostly too high (57)."}, "notes": ["The constants are the independent ones, in Voigt's notation, with x along a and y in the plane of a and b.", "The first three moduli are a polycrystal's, as Hill's means of Reuss's and Voigt's bounds, and they give the sound speeds and the Debye temperature. The hydrostatic bulk modulus is a single crystal's, in the limit of zero pressure. The minimum conductivity is Cahill's estimate of what vibrations alone would carry in the same solid fully disordered, at high temperature, and isn't the crystal's.", "An elastically stable crystal can still have unstable vibrations.", "The values leave out spin–orbit coupling.", "The remaining notes are on the crystal's structure and ground state.", "A real form can lie above another if it is made at high pressure or temperature. DFT can also misrank two forms, as r²SCAN puts rutile above anatase, and hcp Co above bcc.", "The gap in r²SCAN is typically 20 to 30% too narrow, by our tests."], "caution": "The crystal's structure or ground state is in some doubt; see the notes after the results.", "values": {"bulk_modulus_GPa": 22.5, "shear_modulus_GPa": 15.6, "young_modulus_GPa": 38.1, "poisson_ratio": 0.22, "elastically_stable": true, "elastic_constants_GPa": {"C11": 51.4, "C12": 10.7, "C13": 11.7, "C33": 34.7, "C44": 13.3, "C14": -1.3, "C15": -3.4}, "density_g_per_cm3": 3.6, "hydrostatic_bulk_modulus_GPa": 22.2, "bulk_modulus_bounds_GPa": [22.2, 22.9], "shear_modulus_bounds_GPa": [14.9, 16.3], "universal_anisotropy_index": 0.48, "bulk_over_shear_modulus": 1.44, "young_moduli_along_x_y_z_GPa": [45.2, 45.2, 30.3], "linear_compressibilities_along_x_y_z_per_TPa": [12.2, 12.2, 20.6], "longitudinal_sound_speed_km_per_s": 3.47, "transverse_sound_speed_km_per_s": 2.08, "mean_sound_speed_km_per_s": 2.3, "debye_temperature_K": 244, "minimum_lattice_thermal_conductivity_W_per_m_K": 0.54}, "structure": {"cell": {"a": 14.029, "c": 9.398}, "sites": [["Li", "18f", 0.0124, 0.4222, 0.1747], ["Sb", "18f", 0.0515, 0.8788, 0.8169], ["S", "18f", 0.0054, 0.5796, 0.338], ["S", "18f", 0.0477, 0.8714, 0.3168]], "relaxed_in": "r²SCAN", "starting_structure": "a calculated one from the Materials Project"}, "ground_state": {"method": "r²SCAN", "program": "dft", "energy_above_hull_meV_per_atom": 16, "magnetic_order": "none"}, "notes_on_the_results": {"notes": ["The remaining notes are on the crystal's structure and ground state.", "The crystal lies 16 meV per atom above another structure of this formula, one from our own calculations in space group Pnma."]}, "run_times": {"this_property": ["r²SCAN relaxation in a fixed cell for the elastic constants, 5 runs (24 atoms, 32 k-points): from 16 s (7 steps) to 30 s (6 steps) on 16 vCPUs (AMD EPYC), summing to 2.2 min."]}}